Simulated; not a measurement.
{"formula": "Ta2CuSi", "space_group": "Amm2", "property": "plasma frequency and Fermi velocity", "method": {"name": "r²SCAN", "program": "The DFT code and BoltzTraP2 26.3.1", "known_error": "In our tests on 28 metals, its plasma frequencies missed the measured ones by 13% in the median and were mostly too high, most of all in the magnets Fe and FeSn, at 1.7 and 2.6 times the measured."}, "notes": ["BoltzTraP2 interpolated the bands from 552 irreducible k-points. The sums over the Fermi surface are at 300 K, without spin–orbit coupling. The plasma frequency is Drude's, unscreened. All electrons are taken to have one mean free path λ, which isn't calculated. Correlations that make electrons heavier are left out."], "structure": {"cell": {"a": 3.609, "b": 3.435, "c": 9.662}, "sites": [["Ta", "2a", 0, 0, 0], ["Ta", "2b", 0.5, 0, 0.3153], ["Cu", "2a", 0, 0, 0.7296], ["Si", "2b", 0.5, 0, 0.5888]], "relaxed_in": "r²SCAN", "starting_structure": "a calculated one from the Alexandria database"}, "values": {"plasma_frequency_eV": 4.35, "rms_fermi_velocity_1e5_m_per_s": 5.28, "resistivity_times_mean_free_path_1e-16_ohm_m2": 13.9, "lowest_plasma_frequency_eV": 4.09, "highest_plasma_frequency_eV": 4.69, "resistivity_times_mean_free_path_along_best_axis_1e-16_ohm_m2": 12.0, "resistivity_times_mean_free_path_along_worst_axis_1e-16_ohm_m2": 16.4}, "ground_state": {"method": "r²SCAN", "program": "dft", "energy_above_hull_meV_per_atom": 91, "magnetic_order": "none"}, "notes_on_the_results": {"notes": ["The plasma frequency is 4.69 eV along b, 4.26 along a and 4.09 along c, with a root mean square of 4.35. On their own k-mesh, these sums have 0.39 states per eV and atom at the Fermi level.", "The resistivity times λ is 12.0 × 10⁻¹⁶ Ω m² along b, 13.9 along a and 16.4 along c, with a harmonic mean of 13.9."]}, "run_times": {"this_property": ["r²SCAN single point with band energies, 3 runs (4 atoms, 756 k-points): from 10 s (bands at 216 k-points) to 21 s (bands at 320 k-points) on 4 vCPUs (AMD EPYC), summing to 45 s.", "BoltzTraP2, band interpolation and Boltzmann transport, 2 runs (4 atoms, 3 bands): 4 s (216 irreducible k-points) and 5 s (552 irreducible k-points) on 4 vCPUs (AMD EPYC).", "Together these used 3.6 vCPU-minutes."]}}